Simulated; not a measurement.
{"formula": "YAgSeS", "space_group": "R-3m", "property": "spin–orbit splittings at the band edges", "method": {"name": "r²SCAN with spin–orbit coupling", "program": "dft", "known_error": "In our tests on 11 semiconductors with no atom heavier than tellurium, r²SCAN's split-off energies were typically 5% under the measured ones (in Carrier and Wei, arXiv:cond-mat/0403409), while its gaps are usually too narrow, and its spin splittings have had only one test against measurement (Sakano et al., arXiv:1205.3005)."}, "notes": ["The bands, and so the gap, were made self-consistent with spin–orbit coupling, with no atom moved.", "The crystal has an inversion, which with time reversal keeps every level twofold, so no band's spins are split.", "Coordinates of k are in the reciprocal axes of the conventional cell.", "The remaining notes are on the crystal's structure and ground state.", "r²SCAN puts Cu's and Ag's filled d levels too high, so such a compound's gap is typically 0.6 to 1.1 eV too narrow, and can close."], "values": {"r²SCAN_gap_without_the_coupling_eV": 1.95, "r²SCAN_gap_with_the_coupling_eV": 1.93, "valence_top_at": "near k = (0.09, 0.01, 0.18)", "conduction_bottom_at": "Γ", "valence_spin_splitting_meV": 0, "valence_spin_splitting_coefficient_α_eV_Å": 0, "conduction_spin_splitting_meV": 0, "conduction_spin_splitting_coefficient_α_eV_Å": 0}, "structure": {"cell": {"a": 4.402, "c": 33.38}, "sites": [["Ag", "6c", 0, 0, 0.1903], ["Y", "6c", 0, 0, 0.3881], ["Se", "6c", 0, 0, 0.1086], ["S", "6c", 0, 0, 0.3029]], "relaxed_in": "r²SCAN", "starting_structure": "a calculated one from the Alexandria database"}, "ground_state": {"method": "r²SCAN", "program": "dft", "energy_above_hull_meV_per_atom": 58, "magnetic_order": "none"}, "notes_on_the_results": {"notes": ["Without the coupling, neither edge is a threefold level that lies clear of the other bands, so no split-off energy is given."]}, "run_times": {"this_property": ["r²SCAN+SOC single point with band energies (8 atoms, 50 k-points, with a search for the band edges over many further k-points): 5 s on 16 vCPUs (AMD EPYC)."]}}